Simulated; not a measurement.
{"material": "amorphous Si₃N₄", "defect": "interstitial Ru", "method": "These results are calculated by density functional theory, in the hybrid HSE06 unless a key names another functional. The film is modelled by 6 periodic cells, with no surface, which were chosen from 32 for a low energy, a wide gap and few dangling bonds. First learned NEP potentials quenched them from the melt at about 20 K/ps and a chosen density, with springs against gas molecules, and the learned PET-MAD-S 1.6 annealed those. r²SCAN then aged each by keeping whichever of over 100 local disturbances lowered it, and r²SCAN+rVV10 relaxed it to zero stress. Plain r²SCAN then relaxed its atoms once more. Each site is a random hollow of a cell. The film only relaxes about the defect, and isn't melted or annealed with it, so an impurity that was there during growth may be bonded otherwise. The search can move the defect by a bond or more, and to another place at each charge. Our plane-wave PAW DFT code relaxed each charge at fixed volume and spin, first in r²SCAN (500 eV) from distorted starts and from the neighbouring charges' structures, and then in HSE06 (450 eV) from the best of those, at Γ. Spin–orbit coupling and zero-point motion are left out. Charged cells have Kumagai and Oba's correction, and vertical levels that of Gake et al., both in our own code, with the film's dielectric constants from perturbation theory in r²SCAN, at Γ in one to three of its cells.", "known_error": "In our tests, mostly on vacancies, H and main-group guests in oxides and nitrides, a site's thermodynamic level in HSE06 moved by 0.05 eV in VASP at the same structures (root mean square), by 0.2 in a cell four times as large, and by 0.2 with 60% more starts, which moved a mean of six sites by 0.1. Most hardly moved, and a few by 1 eV or more. Those starts moved HSE06's vertical levels by 0.4 eV, and formation energies in both HSE06 and r²SCAN by 0.2, apart from two sites in Si₃N₄. Where we compared them, HSE06's gaps of such cells lay from about 1.5 eV under measured ones (SiO₂ and AlN) to about 1 over (Nb₂O₅), so whether a level near an edge is in a real film's gap isn't settled.", "check_against_measurements": "We found no measured level of an identified defect in an amorphous nitride. In HSE06, eleven vertical levels in amorphous oxides were 0.9 eV from measured absorption, photoemission and detrapping energies (root mean square), which misses our bar of 0.6, though an absorption also has the attraction that these leave out. The error in a change was 1.2 eV, against 2.1 for predicting none. HSE06's thermodynamic levels in two silicate glasses failed against redox potentials in melts: under 80% of pairs were in order, and changes were worse than predicting none. A melt compensates each charge and these cells don't, and the errors follow the defect's charge, by about 1 eV for each unit.", "definitions": "A level is the Fermi level at which two relaxed charges are equal in energy, whatever barrier lies between them. A vertical level keeps the atoms of its first charge, and has no attraction between electron and hole. Each method's edges are its own highest filled and lowest empty levels of the same cell with nothing added. They can be tail states, and they and the film's own traps can lie on the miscoordinated atoms that a fast quench leaves. U is the level at which a charge gains an electron less that at which it loses one. It is given only at sites where every carrier is on or beside the defect, and the spin on the Ru changes in both steps with no bond between anions made or broken, so its mean needn't be the difference of the mean levels. A carrier counts as spread if under about half of it lies in a sphere of 15 atoms' volume. So small a cell can't hold a shallow, hydrogen-like state. A state with no unpaired electron is spin-restricted. Each method has its own state of each charge, which is the lowest that it found, except that one with a spread carrier has to be 0.7 eV lower to count, and one with a carrier trapped elsewhere 0.5 eV. Charges that weren't tried can be lower, as the film itself can trap further carriers. A bond is any contact within 0.45 Å of the covalent radii's sum that no third atom bridges at over 80°. Formation energies have the Fermi level at the method's own valence edge, and exchange atoms with hcp Ru. They leave out what the glass itself gained, where undoing the defect shows a gain. If the Ru held all the change, its formal valence would be the charge.", "charges_tried": ["+3", "+2", "+1", "0"], "charges_left_out_as_too_large_for_the_cell": ["+6", "+5", "+4"], "sites": 6, "levels": [{"charges": "+3/+2", "above_valence_edge_in_hse06_ev": {"mean": -0.1, "standard_deviation": 0.33, "sites": 6}, "below_conduction_edge_in_hse06_ev": {"mean": 4.31, "standard_deviation": 0.31, "sites": 6}, "above_valence_edge_by_site_in_hse06_ev": [-0.4, 0.33, -0.11, 0.2, -0.1, -0.5], "above_valence_edge_where_all_carriers_are_on_or_beside_the_defect_in_hse06_ev": {"mean": -0.1, "standard_deviation": 0.36, "sites": 5}, "above_valence_edge_in_r2scan_ev": {"mean": -0.54, "standard_deviation": 0.31, "sites": 6}, "notes_on_hse06": ["At 4 of the 6 sites it lies below the valence edge, so charge +3 is at best metastable.", "At 1 of the 6 sites a carrier lies mainly on the film's atoms beyond the defect's first neighbours at charge +3, in a trap that the film has anyway or that the defect made."]}, {"charges": "+2/+1", "above_valence_edge_in_hse06_ev": {"mean": 1.14, "standard_deviation": 0.35, "sites": 6}, "below_conduction_edge_in_hse06_ev": {"mean": 3.07, "standard_deviation": 0.39, "sites": 6}, "above_valence_edge_by_site_in_hse06_ev": [0.9, 1.39, 0.83, 1.74, 0.99, 0.99], "above_valence_edge_in_r2scan_ev": {"mean": 0.48, "standard_deviation": 0.37, "sites": 6}}, {"charges": "+1/0", "above_valence_edge_in_hse06_ev": {"mean": 2.03, "standard_deviation": 0.4, "sites": 6}, "below_conduction_edge_in_hse06_ev": {"mean": 2.18, "standard_deviation": 0.36, "sites": 6}, "above_valence_edge_by_site_in_hse06_ev": [1.8, 2.64, 1.84, 2.42, 1.65, 1.85], "above_valence_edge_in_r2scan_ev": {"mean": 1.4, "standard_deviation": 0.34, "sites": 6}}], "vertical_levels": [{"from_charge": "+3", "to_charge": "+2", "above_valence_edge_in_hse06_ev": {"mean": 0.57, "standard_deviation": 0.35, "sites": 5}, "below_conduction_edge_in_hse06_ev": {"mean": 3.65, "standard_deviation": 0.28, "sites": 5}, "above_valence_edge_by_site_in_hse06_ev": [0.39, 1.0, null, 0.79, 0.55, 0.1], "notes_on_hse06": ["At 1 of the 6 sites there is no value, as a carrier lay away from the defect, the orbital nearest the gap wasn't the defect's, the changed state wasn't found on it, or a calculation failed. The mean leaves such sites out."]}, {"from_charge": "+2", "to_charge": "+3", "above_valence_edge_in_hse06_ev": {"mean": -0.75, "standard_deviation": 0.27, "sites": 4}, "below_conduction_edge_in_hse06_ev": {"mean": 4.91, "standard_deviation": 0.26, "sites": 4}, "above_valence_edge_by_site_in_hse06_ev": [null, -0.72, null, -0.44, -0.74, -1.09], "notes_on_hse06": ["At 2 of the 6 sites there is no value, as a carrier lay away from the defect, the orbital nearest the gap wasn't the defect's, the changed state wasn't found on it, or a calculation failed. The mean leaves such sites out.", "At 4 of the 6 sites it lies within the valence band."]}, {"from_charge": "+2", "to_charge": "+1", "above_valence_edge_in_hse06_ev": {"mean": 2.19, "standard_deviation": 0.35, "sites": 6}, "below_conduction_edge_in_hse06_ev": {"mean": 2.02, "standard_deviation": 0.4, "sites": 6}, "above_valence_edge_by_site_in_hse06_ev": [1.82, 2.43, 2.01, 2.75, 2.22, 1.92]}, {"from_charge": "+1", "to_charge": "+2", "above_valence_edge_in_hse06_ev": {"mean": 0.14, "standard_deviation": 0.32, "sites": 5}, "below_conduction_edge_in_hse06_ev": {"mean": 4.09, "standard_deviation": 0.37, "sites": 5}, "above_valence_edge_by_site_in_hse06_ev": [-0.09, 0.39, -0.16, 0.57, null, 0.01], "notes_on_hse06": ["At 2 of the 6 sites it lies within the valence band.", "At 1 of the 6 sites there is no value, as a carrier lay away from the defect, the orbital nearest the gap wasn't the defect's, the changed state wasn't found on it, or a calculation failed. The mean leaves such sites out."]}, {"from_charge": "+1", "to_charge": "0", "above_valence_edge_in_hse06_ev": {"mean": 2.96, "standard_deviation": 0.48, "sites": 6}, "below_conduction_edge_in_hse06_ev": {"mean": 1.25, "standard_deviation": 0.49, "sites": 6}, "above_valence_edge_by_site_in_hse06_ev": [2.75, 3.34, 2.81, 3.68, 2.31, 2.88]}, {"from_charge": "0", "to_charge": "+1", "above_valence_edge_in_hse06_ev": {"mean": 0.88, "standard_deviation": 0.52, "sites": 6}, "below_conduction_edge_in_hse06_ev": {"mean": 3.32, "standard_deviation": 0.39, "sites": 6}, "above_valence_edge_by_site_in_hse06_ev": [0.8, 1.63, 0.87, 1.05, 0.97, 0.0], "notes_on_hse06": ["At 1 of the 6 sites it lies within the valence band."]}], "u_by_charge_in_hse06_ev": {"+2": {"mean": 1.3, "standard_deviation": 0.22, "sites": 5}, "+1": {"mean": 0.89, "standard_deviation": 0.22, "sites": 6}}, "states_in_hse06": [{"charge": "+3", "sites_by_where_its_carriers_lie": {"on or beside the defect": 5, "some trapped elsewhere in the film": 1}, "sites_where_it_is_the_lowest_of_the_charges_tried_somewhere_in_the_gap": 2, "sites_by_unpaired_electrons": {"1": 6}, "sites_by_element_with_most_spin": {"Ru": 5, "N": 1}, "the_guests_spin_and_bonds_are_of": "the 5 of these sites with no carrier elsewhere", "spin_on_the_added_Ru_where_the_state_has_unpaired_electrons": {"mean": 0.77, "standard_deviation": 0.05, "sites": 5}, "bonds_of_the_added_Ru": {"N": {"mean_number": 5.2, "mean_length_angstrom": 2.18}}, "formation_energy_in_r2scan_ev": {"mean": 2.65, "standard_deviation": 1.08, "sites": 6}}, {"charge": "+2", "sites_by_where_its_carriers_lie": {"on or beside the defect": 6}, "sites_where_it_is_the_lowest_of_the_charges_tried_somewhere_in_the_gap": 6, "sites_by_unpaired_electrons": {"0": 5, "2": 1}, "sites_by_element_with_most_spin": {"Ru": 1}, "spin_on_the_added_Ru_where_the_state_has_unpaired_electrons": {"mean": 1.73, "sites": 1}, "bonds_of_the_added_Ru": {"N": {"mean_number": 5.0, "mean_length_angstrom": 2.2}}, "formation_energy_in_r2scan_ev": {"mean": 2.12, "standard_deviation": 0.83, "sites": 6}}, {"charge": "+1", "sites_by_where_its_carriers_lie": {"on or beside the defect": 6}, "sites_where_it_is_the_lowest_of_the_charges_tried_somewhere_in_the_gap": 6, "sites_by_unpaired_electrons": {"1": 6}, "sites_by_element_with_most_spin": {"Ru": 6}, "spin_on_the_added_Ru_where_the_state_has_unpaired_electrons": {"mean": 0.83, "standard_deviation": 0.08, "sites": 6}, "bonds_of_the_added_Ru": {"N": {"mean_number": 4.2, "mean_length_angstrom": 2.24}, "Si": {"mean_number": 0.3, "mean_length_angstrom": 2.38}}, "formation_energy_in_r2scan_ev": {"mean": 2.6, "standard_deviation": 0.65, "sites": 6}}, {"charge": "0", "sites_by_where_its_carriers_lie": {"on or beside the defect": 6}, "sites_where_it_is_the_lowest_of_the_charges_tried_somewhere_in_the_gap": 6, "sites_by_unpaired_electrons": {"0": 4, "2": 2}, "sites_by_element_with_most_spin": {"Ru": 2}, "spin_on_the_added_Ru_where_the_state_has_unpaired_electrons": {"mean": 1.77, "standard_deviation": 0.05, "sites": 2}, "bonds_of_the_added_Ru": {"N": {"mean_number": 4.2, "mean_length_angstrom": 2.25}, "Si": {"mean_number": 1.0, "mean_length_angstrom": 2.26}}, "formation_energy_in_r2scan_ev": {"mean": 3.99, "standard_deviation": 0.68, "sites": 6}}], "film": {"cells": 6, "atoms_in_a_cell": {"N": 64, "Si": 48}, "atoms_of_all_its_cells_by_number_of_bonds_in_r2scan": {"N": {"2": 9, "3": 355, "4": 20}, "Si": {"4": 277, "5": 11}}, "density_in_r2scan_rvv10_g_per_cm3": 3.07, "static_dielectric_constant_in_r2scan": 8.51, "electronic_dielectric_constant_in_r2scan": 4.21, "gap_in_hse06_ev": 4.21, "gap_in_r2scan_ev": 3.29, "cells_found_to_trap_one_hole_stably_with_nothing_added_in_hse06": "6 of 6", "level_of_that_hole_above_valence_edge_in_hse06_ev": {"mean": 0.37, "standard_deviation": 0.08, "sites": 6}, "cells_found_to_trap_one_electron_stably_with_nothing_added_in_hse06": "6 of 6", "level_of_that_electron_above_valence_edge_in_hse06_ev": {"mean": 3.05, "standard_deviation": 0.23, "sites": 6}}, "run_times": ["a batch of r²SCAN relaxations in our DFT code, 123 runs (112 to 113 atoms): 10 to 492 s each on 16 vCPUs (AMD EPYC).", "a batch of HSE06 relaxations in our DFT code, 37 runs (112 to 113 atoms): 22 to 534 s each on 16 vCPUs (AMD EPYC).", "a batch of HSE06 single points in our DFT code, 6 runs (113 atoms): 168 to 315 s each on 16 vCPUs (AMD EPYC)."]}